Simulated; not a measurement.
{"title": "HF splitting its H–F bond, from starts over GaF₃ and O, on fluorinated β-Ga₂O₃(010), with 2.9 terminal F and 8.7 bridging F per nm²", "sort": "a cation's further halogenation", "process": "chemical etching, by neutral molecules or atoms in a vacuum, with no ions, light or solvent", "equation": "*GaF₃ + HF(g) → *GaF₃–F + H (on 1 O)", "notation": "A star marks an atom that is bound to the rest of the solid, a dot a dangling bond, and (g) one molecule or atom in the gas. A cation is written with every halogen that touches it, shared ones included, and without its other anions, so that isn't its valence.", "surface": "fluorinated β-Ga₂O₃(010), with 2.9 terminal F and 8.7 bridging F per nm².", "molecules": ["HF, hydrogen fluoride"], "series": [{"series": "A molecule parts over two of the surface's atoms (the proton's relay: none; the surface: fluorinated β-Ga₂O₃(010), with 2.9 terminal F and 8.7 bridging F per nm²; the site: 1; the cation's halogens: F₃; the atoms to which its halves are drawn: Ga and O)", "what_changes": "the etchant", "here": "HF"}, {"series": "A molecule parts over two of the surface's atoms (the etchant: HF; the surface: fluorinated β-Ga₂O₃(010), with 2.9 terminal F and 8.7 bridging F per nm²; the site: 1; the cation's halogens: F₃; the atoms to which its halves are drawn: Ga and O)", "what_changes": "the proton's relay", "here": "none"}, {"series": "A molecule parts over two of the surface's atoms (the etchant: HF; the proton's relay: none; the cation's halogens: F₃; the atoms to which its halves are drawn: a cation and O)", "what_changes": "the surface and its site", "here": "fluorinated β-Ga₂O₃(010), with 2.9 terminal F and 8.7 bridging F per nm²; site 1, Ga and O"}], "method": {"slab": "The slab was cut from the bulk crystal, with 6 planes, of which the lowest 2 are held. Some of the top layer's O were each exchanged for two F, at places that were sought with the learned potential PET-MAD and ranked in r²SCAN+rVV10. Its back has the same ending, which is held too. For this record DFT relaxed all but the 48 held atoms of the slab's 136 (Ga₄₈O₅₆F₃₂), in a periodic cell of 11.59 by 12.21 Å at 104° (1.37 nm²) that is 25 Å high. The cell's sides and the held atoms' places were set beforehand, with our DFT code, another plane-wave PAW code.", "dft": "Plane-wave PAW DFT in VASP 6.6.1, with a cutoff of 500 eV, the Γ point alone, Gaussian smearing of 0.01 eV and a dipole correction. Each gas is one molecule in a box, at the same cutoff. The PAW datasets are VASP's F_GW_new, Ga_d, H_GW and O_GW_new, whose projectors are applied in real space on slabs. Structures were converged on r²SCAN+rVV10's own forces, to 0.03 eV/Å unless a doubt says otherwise, by our optimiser, in which a learned potential only chooses the next point. Each energy is then a single point from a fresh start, with its total moment held at a whole number. Where a closed shell on a slab had orbitals that polarise easily, or a narrow gap, a start with opposed moments was tried too, and a triplet if that won, if the gap was narrow or, in r²SCAN+rVV10, if one atom had filled and empty levels close together. A molecule with a small gap was tried at other total moments. Other methods began from r²SCAN+rVV10's moments, and on a slab kept an open shell's total. The lowest state is given, and that search can miss a lower one. The values in HSE06-D3(BJ), rev-vdW-DF2 and RPBE are such single points on r²SCAN+rVV10's structures, and not those methods' own minima or saddles. RPBE has no dispersion term, so can put a state that dispersion binds, as it does a large adsorbed molecule, far too high. Short launches in RPBE start each run, seed its spins, and print the charges of r²SCAN+rVV10's orbitals, which they then hold still. Their energies and forces, of which VASP can warn, aren't used. HSE06's exact exchange is on VASP's coarser grid (PRECFOCK = Fast), which by an estimate puts about 1% of such cases off by 0.02 to 0.05 eV, or over 10% of a small value.", "search": "Paths were searched with the potential PET-MAD (PET-MAD-S 1.6, learned from r²SCAN without spin), with D3(BJ) added. From 3 choices of reacting atoms it relaxed 96 poses with the bonds half made, tried to climb from 4 of them to saddles, and drove the bonds from 10 other starts, and found 6 paths, repeats included. The choices were of these sorts: over two bonded atoms; over two atoms that aren't bonded. 3 of the lowest paths were then tried in DFT. The record gives one that runs downhill from the gas if there is one, and otherwise the lowest, preferring those without side reactions. Each saddle has a negative curvature in DFT, and was followed down on both sides. A lower path, or another reaction altogether, may exist. Any barrier between the gas and the path's start wasn't searched for in DFT. Beside those counts, a second search from 23 new starts, with another learned potential, offered DFT one further path.", "zero_point_terms": "They are harmonic, from the vibrations of 10 atoms at and around the reacting bonds, with all the others held. DFT's are from central differences of 0.03 Å, which soften the turning of an X–H, so that a free H₂'s or HF's reads up to about 200i cm⁻¹. "}, "known_errors": ["This sort of step hasn't been checked against measurements. Where 17 saddles from the same search were set against experiments, mostly for small molecules on silicon and metals, r²SCAN+rVV10's energy from the gas was off by 0.38 eV on average (70% of their mean size), and too low in 16. These checks, and any counts of repeated searches, are from calculations in our DFT code, another code. The quickest 26 of 28 steps that were searched afresh in both codes had the same sort of outcome, though in one a search found only a part of the path. Their r²SCAN+rVV10 barriers and other energies differed by a mean 0.018 eV (under 2%), and by at most 0.05 eV but for two reaction energies (0.13 and 0.28 eV), whose searches probably found different products. The other 2 weren't compared.", "In a random 44 steps with a whole barrier, a harder search from another seed moved that by a mean 0.04 eV (3%), and lowered no highest saddle by over 0.05 eV, but in two it found only a barrier 0.3 or 0.5 eV (5 or 48%) higher. Of eight with a partial or stray path, it lowered one by 1.05 eV (75% of those barriers' mean). Of 11 with no barrier, it gave a saddle in one. ", "Energies are electronic ones, extrapolated to no smearing, with no zero-point, thermal or entropy terms and no spin–orbit coupling. They hold for this slab and coverage, and the slab's size wasn't varied for this case."], "reacting_bonds": {"mechanism_searched": "The molecule's F goes to Ga. Its H is drawn towards O, but may end elsewhere.", "site_and_mechanism": "over two bonded atoms", "bonds_to_form": ["Ga125–F137"], "bonds_to_break": ["F137–H138"], "pairs_that_the_search_drew_together": ["O116–H138"], "bonds_free_to_break_or_stay": ["Ga125–O116"]}, "outcome": "One saddle was found on the path.", "values": [{"quantity": "barrier", "definition": "The energy of the saddle less that of the path's start.", "eV": {"r²SCAN+rVV10": 1.09, "HSE06-D3(BJ)": 1.1, "rev-vdW-DF2": 1.07, "RPBE": 1.1}, "agreement": "The slab's 3 methods with dispersion span 0.03 eV, or 3% of r²SCAN+rVV10's value.", "zero_point_term_to_add_eV": {"r²SCAN+rVV10": -0.07}}, {"quantity": "saddle's energy from the gas", "definition": "The energy of the saddle less that of the reactants apart. It's negative where the saddle lies below the gas's level.", "eV": {"r²SCAN+rVV10": -0.3, "HSE06-D3(BJ)": -0.08, "rev-vdW-DF2": -0.1, "RPBE": 0.39}, "agreement": "The slab's 3 methods with dispersion agree on the sign, and span 0.22 eV, or 73% of r²SCAN+rVV10's value. RPBE, without dispersion, has the opposite sign to r²SCAN+rVV10.", "zero_point_term_to_add_eV": {"r²SCAN+rVV10": 0.0}}, {"quantity": "reverse barrier", "definition": "The energy of the saddle less that of the path's end.", "eV": {"r²SCAN+rVV10": 0.66, "HSE06-D3(BJ)": 0.71, "rev-vdW-DF2": 0.64, "RPBE": 0.72}, "agreement": "The slab's 3 methods with dispersion span 0.07 eV, or 11% of r²SCAN+rVV10's value.", "zero_point_term_to_add_eV": {"r²SCAN+rVV10": -0.12}}, {"quantity": "adsorption energy", "definition": "The energy of the path's start less that of the reactants apart. It's negative where the gas binds, before it reacts. Only places near the reacting sites were searched.", "eV": {"r²SCAN+rVV10": -1.39, "HSE06-D3(BJ)": -1.18, "rev-vdW-DF2": -1.16, "RPBE": -0.72}, "agreement": "The slab's 3 methods with dispersion agree on the sign, and span 0.23 eV, or 17% of r²SCAN+rVV10's value. RPBE, without dispersion, has the same sign as r²SCAN+rVV10.", "zero_point_term_to_add_eV": {"r²SCAN+rVV10": 0.07}}, {"quantity": "reaction energy", "definition": "The energy of the path's end less that of the reactants apart. It's negative where the step releases energy. The product is the minimum in which this path ends, and may not be the lowest.", "eV": {"r²SCAN+rVV10": -0.96, "HSE06-D3(BJ)": -0.79, "rev-vdW-DF2": -0.74, "RPBE": -0.33}, "agreement": "The slab's 3 methods with dispersion agree on the sign, and span 0.22 eV, or 23% of r²SCAN+rVV10's value. RPBE, without dispersion, has the same sign as r²SCAN+rVV10.", "zero_point_term_to_add_eV": {"r²SCAN+rVV10": 0.13}}], "rate_constants": {"about": "log₁₀ of rates in s⁻¹ over one saddle at one site, by harmonic transition-state theory. Each takes its method's energies, and r²SCAN+rVV10's quantum vibrations of the atoms that the zero-point terms cover, with those under 50 cm⁻¹ raised to that. The spread is that of the methods with dispersion. It isn't the whole error, since tunnelling, other paths, anharmonic motion and the other atoms' entropy are left out. None is given where a barrier is too low for the theory, or from a molecule that the method binds by under 3kT. They haven't been checked against measurements, and aren't rates of growth or etching.", "tables": [{"of": "From the gas over the saddle. It's for a free site and an ideal gas at 1 Torr, and holds while adsorbed molecules mostly desorb again. None is given where they would mostly fill the site.", "rates": [{"celsius": 600, "log10_per_second": {"r²SCAN+rVV10": 4.2, "HSE06-D3(BJ)": 2.9, "rev-vdW-DF2": 3.0, "RPBE": 0.2}, "spread_in_decades": 1.3}]}, {"of": "From the path's start over the saddle. The molecule can desorb instead, so this doesn't rank gases by how readily they react.", "rates": [{"celsius": 25, "log10_per_second": {"r²SCAN+rVV10": -4.4, "HSE06-D3(BJ)": -4.7, "rev-vdW-DF2": -4.1, "RPBE": -4.7}, "spread_in_decades": 0.6}, {"celsius": 250, "log10_per_second": {"r²SCAN+rVV10": 3.1, "HSE06-D3(BJ)": 3.0, "rev-vdW-DF2": 3.3, "RPBE": 3.0}, "spread_in_decades": 0.3}, {"celsius": 600, "log10_per_second": {"r²SCAN+rVV10": 7.2, "HSE06-D3(BJ)": 7.1, "rev-vdW-DF2": 7.3, "RPBE": 7.1}, "spread_in_decades": 0.2}]}, {"of": "Backwards from the path's end over the saddle.", "rates": [{"celsius": 25, "log10_per_second": {"r²SCAN+rVV10": 3.4, "HSE06-D3(BJ)": 2.5, "rev-vdW-DF2": 3.7, "RPBE": 2.4}, "spread_in_decades": 1.2}, {"celsius": 250, "log10_per_second": {"r²SCAN+rVV10": 7.4, "HSE06-D3(BJ)": 6.9, "rev-vdW-DF2": 7.6, "RPBE": 6.8}, "spread_in_decades": 0.7}, {"celsius": 600, "log10_per_second": {"r²SCAN+rVV10": 9.5, "HSE06-D3(BJ)": 9.2, "rev-vdW-DF2": 9.6, "RPBE": 9.2}, "spread_in_decades": 0.4}]}]}, "notes": ["A separate search over sites and conformers found no product of this equation alone that lies more than 0.05 eV below this path's."], "states": {"about": "All of these are r²SCAN+rVV10's, unless a key names another method. An atom's number is its place in the cell, and a bonded neighbour is any atom within about 1.3 times the sum of the covalent radii, which at a saddle can be a mere contact. Energies count from the surface before the step, with any arriving gas far away. An imaginary wavenumber is from DFT's curvature along a direction that the optimiser's model gave, so its size is roughly a lower limit. Stiff vibrations are the harmonic ones above 1300 cm⁻¹, of the atoms around the reacting bonds alone. A slab's gap and edges are those of the whole thin slab at its k-points, surface states and underside included, so they aren't the material's own. Where a molecule has no bound empty level, its LUMO is a state of its box. The dipole is the whole cell's, and is positive where its positive end is on top. Bader's charges are from VASP's smooth valence density, in basins that critic2 found, and in tests lay up to 0.23 e from those of our DFT code (about 6% of Si's, and 10% of H's). ", "in_order": [{"state": "the surface before the step", "is": "a minimum", "lengths_Å": {"Ga125–O116": 1.87}, "bonded_neighbours_Å": {"O116": "Ga118 1.87, Ga125 1.87, Ga99 1.93", "Ga125": "O102 1.86, O116 1.87, F109 1.94, F131 1.95, F129 1.98"}, "bader_charges_e": {"O116": -1.27, "Ga125": 2.07}, "gap_eV": {"r²SCAN+rVV10": 3.27, "HSE06-D3(BJ)": 4.51}, "band_edges_from_the_vacuum_eV": {"r²SCAN+rVV10": {"highest_filled": -8.95, "lowest_empty": -5.68}, "HSE06-D3(BJ)": {"highest_filled": -9.85, "lowest_empty": -5.34}}, "dipole_e_Å": -0.03}, {"state": "the arriving gas", "is": "a molecule of HF", "lengths_Å": {"F137–H138": 0.92}, "stiff_vibrations_per_cm": [4055], "bonded_neighbours_Å": {"F137": "H138 0.92", "H138": "F137 0.92"}, "bader_charges_e": {"F137": -0.77, "H138": 0.77}, "homo_lumo_gap_eV": {"r²SCAN+rVV10": 9.72, "HSE06-D3(BJ)": 10.73}}, {"state": "the path's start", "is": "a minimum", "energy_eV": -1.39, "lengths_Å": {"Ga125–F137": 1.96, "F137–H138": 1.04, "O116–H138": 2.58, "Ga125–O116": 1.92}, "stiff_vibrations_per_cm": [2097], "bonded_neighbours_Å": {"O116": "Ga118 1.85, Ga125 1.92, Ga99 1.93", "Ga125": "O102 1.91, O116 1.92, F137 1.96, F131 1.97, F109 1.98, F129 2.04", "F137": "H138 1.04, Ga125 1.96", "H138": "F137 1.04"}, "bader_charges_e": {"O116": -1.28, "Ga125": 2.11, "F137": -0.75, "H138": 0.77, "sum over the atoms from the gas": 0.02}, "gap_eV": {"r²SCAN+rVV10": 3.29, "HSE06-D3(BJ)": 4.53}, "dipole_e_Å": 0.08}, {"state": "the saddle", "is": "a saddle", "energy_eV": -0.3, "lengths_Å": {"Ga125–F137": 1.89, "F137–H138": 1.16, "O116–H138": 1.28, "Ga125–O116": 2.07}, "angles_deg": {"H138–F137–Ga125": 78, "O116–Ga125–F137": 70}, "imaginary_wavenumber_per_cm": 889, "stiff_vibrations_per_cm": [1725], "bonded_neighbours_Å": {"O116": "Ga118 1.93, Ga99 1.99, Ga125 2.07", "Ga125": "O102 1.87, O116 2.07, F137 1.89, F109 1.95, F129 1.96, F131 2.03", "F137": "H138 1.16, Ga125 1.89", "H138": "F137 1.16"}, "bader_charges_e": {"O116": -1.3, "Ga125": 2.1, "F137": -0.7, "H138": 0.68, "sum over the atoms from the gas": -0.01}, "gap_eV": {"r²SCAN+rVV10": 3.32, "HSE06-D3(BJ)": 4.56}, "dipole_e_Å": -0.23}, {"state": "the path's end", "is": "a minimum", "energy_eV": -0.96, "lengths_Å": {"Ga125–F137": 1.75, "F137–H138": 2.34, "O116–H138": 0.98, "Ga125–O116": 2.19}, "stiff_vibrations_per_cm": [3583], "bonded_neighbours_Å": {"O116": "H138 0.98, Ga118 1.99, Ga99 1.99, Ga125 2.19", "Ga125": "F137 1.75, F109 1.97, F129 1.99, F131 2.09, O102 1.91, O116 2.19", "F137": "Ga125 1.75", "H138": "O116 0.98"}, "bader_charges_e": {"O116": -1.32, "Ga125": 2.09, "F137": -0.7, "H138": 0.69, "sum over the atoms from the gas": 0.0}, "gap_eV": {"r²SCAN+rVV10": 3.32, "HSE06-D3(BJ)": 4.56}, "dipole_e_Å": -0.41}]}, "structures": {"about": "Positions in Å of the reacting groups and the atoms that hold them, with the vacuum along +z. The minima and saddles are r²SCAN+rVV10's. The slab is periodic in its plane, so two bonded atoms may be printed a cell apart.", "the path's start": "Ga99 1.44 1.90 13.58; O102 4.33 0.03 13.74; F109 5.72 2.16 14.80; O116 2.84 2.13 14.89; Ga118 3.09 3.97 14.85; Ga125 4.27 0.96 15.40; F129 5.88 -0.06 16.12; F131 2.82 -0.02 16.31; F137 4.46 1.93 17.10; H138 4.21 2.93 16.93", "the saddle": "Ga99 1.42 1.93 13.62; O102 4.33 0.02 13.73; F109 5.74 2.11 14.83; O116 2.81 2.17 15.03; Ga118 3.01 4.09 14.91; Ga125 4.37 0.86 15.40; F129 5.91 -0.09 16.17; F131 2.80 -0.09 16.27; F137 4.02 1.89 16.95; H138 3.14 2.18 16.27", "the path's end": "Ga99 1.37 1.92 13.53; O102 4.34 0.07 13.81; F109 5.79 2.14 14.78; O116 2.73 2.15 14.96; Ga118 2.94 4.13 14.93; Ga125 4.46 0.91 15.52; F129 6.02 -0.13 16.18; F131 2.74 0.00 16.30; F137 4.41 1.86 16.99; H138 2.36 2.04 15.86"}, "run_times": ["search for the step's paths with the learned potential PET-MAD and D3(BJ) (138 atoms): 3,319 s on 16 vCPUs (AMD EPYC).", "starts for a second search with the learned potential PET-MAD and D3(BJ) (138 atoms): 382 s on 8 vCPUs (AMD EPYC).", "searches for saddles and their ends with a learned potential, and not DFT (138 atoms): 25 s on one shared H100.", "single points on a second search's paths with the learned potential PET-MAD and D3(BJ) (138 atoms): 57 s on 4 vCPUs (AMD EPYC).", "r²SCAN+rVV10 relaxation in VASP, with the learned potential PET-MAD choosing the steps, 4 runs (136 to 138 atoms): 742 to 2,194 s each on 32 vCPUs (AMD EPYC, Intel Xeon).", "r²SCAN+rVV10 single point in VASP, after a rough start in RPBE, 7 runs (136 to 138 atoms): 628 to 1,554 s each on 32 vCPUs (AMD EPYC, Intel Xeon).", "r²SCAN+rVV10 relaxation of a molecule in VASP, with the learned potential PET-MAD choosing the steps (2 atoms): 112 s on 8 vCPUs (AMD EPYC).", "r²SCAN+rVV10 single point of a molecule in VASP, after a rough start in RPBE (2 atoms): 94 s on 8 vCPUs (AMD EPYC).", "r²SCAN+rVV10 search for saddles and their ends in VASP, with the learned potential PET-MAD choosing the steps (138 atoms): 11,167 s on 32 vCPUs (Intel Xeon).", "search for the lowest product with the learned potential PET-MAD and D3(BJ) (138 atoms): 473 s on 16 vCPUs (AMD EPYC).", "rev-vdW-DF2 single point of a molecule in VASP, after a rough start in RPBE (2 atoms): 34 s on 8 vCPUs (AMD EPYC).", "RPBE single point of a molecule in VASP, after a rough start in RPBE (2 atoms): 20 s on 8 vCPUs (AMD EPYC).", "HSE06-D3(BJ) single point of a molecule in VASP, after a rough start in RPBE (2 atoms): 30 s on 8 vCPUs (AMD EPYC).", "rev-vdW-DF2 single point in VASP, after a rough start in RPBE, 4 runs (136 to 138 atoms): 528 to 883 s each on 16 vCPUs (AMD EPYC).", "RPBE single point in VASP, after a rough start in RPBE, 4 runs (136 to 138 atoms): 521 to 682 s each on 16 vCPUs (AMD EPYC).", "HSE06-D3(BJ) single point in VASP, after a rough start in RPBE, 4 runs (136 to 138 atoms): 1,215 to 1,357 s each on 32 vCPUs (AMD EPYC).", "r²SCAN+rVV10 force constants by finite differences in VASP, 4 runs (136 to 138 atoms): 9,109 to 17,538 s each on 32 vCPUs (AMD EPYC, Intel Xeon).", "r²SCAN+rVV10 force constants by finite differences in VASP (2 atoms): 263 s on 8 vCPUs (AMD EPYC)."]}